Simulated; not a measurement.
{"formula": "CsGaZrBr6", "space_group": "P-31c", "property": "orbital make-up of the electronic states", "method": {"name": "r²SCAN+rVV10, with Löwdin's projections of the states", "program": "our DFT code", "known_error": "In our tests on 61 crystals, our DFT code and VASP agreed within 0.05 eV on a centre and 1 point on a share nine times in ten, but another choice of orbitals often changes a share by 10 to 60% of itself, and typically moves a centre by 0.1 eV, or by 0.3 for an early metal's d and 0.7 for a metal's p."}, "notes": ["Our DFT code projects the states on free atoms' orbitals, made orthogonal by Löwdin's method, and our own script averages over energy, so counts and shares are approximate.", "A shell's centre is the mean energy of the middle 80% of its filled states, over all its element's atoms, and its marks are the means around their 10% and 90% points. Its count includes its share of the bonds, so a formally empty shell has one too.", "Energies are from the valence-band top, and states are counted down to −17 eV. A shell may have gaps between its marks, so its centre is a mean and needn't be a level. Weight in a distant band can pull a mark far out, and the centre too.", "The shares of the highest filled and the lowest empty state are means over any states that are degenerate with them. Those within 0.3 eV can differ, since a flatter band nearby can outweigh that state.", "The rest of the states lies in shells that aren't named, such as most elements' outer s, or in no orbital, as between the atoms. Most metals' empty p shells aren't projected on, so their neighbours' counts and shares take in part of that weight.", "The empty d shell of Cs isn't projected on, so the other atoms' shares take in part of that weight.", "These states are calculated without spin–orbit coupling, which would split Br 4p and Cs 5p.", "The remaining notes are on the crystal's structure and ground state.", "The gap of a halide in r²SCAN+rVV10 is typically 25 to 35% too narrow, by our tests."], "values": {"filled_shells": {"Cs 5p": {"electrons_per_atom": 6.0, "centre_eV": -7.59, "lower_mark_eV": -7.6, "upper_mark_eV": -7.5}, "Ga 4s": {"electrons_per_atom": 1.9, "centre_eV": -2.73, "lower_mark_eV": -4.8, "upper_mark_eV": 0.0}, "Ga 4p": {"electrons_per_atom": 1.0, "centre_eV": null, "lower_mark_eV": null, "upper_mark_eV": -1.7}, "Zr 4d": {"electrons_per_atom": 2.5, "centre_eV": null, "lower_mark_eV": null, "upper_mark_eV": -1.6}, "Br 4p": {"electrons_per_atom": 5.4, "centre_eV": -2.33, "lower_mark_eV": -3.7, "upper_mark_eV": -1.3}}, "shares_within_0.3_eV_of_the_valence_band_top_percent": {"Br 4p": 50, "Ga 4s": 39, "Zr 4d": 8, "the rest": 2}, "shares_within_0.3_eV_of_the_conduction_band_bottom_percent": {"Zr 4d": 77, "Br 4p": 16, "Ga 4p": 2, "Ga 4s": 1, "the rest": 4}, "shares_of_the_highest_filled_state_percent": {"Br 4p": 52, "Ga 4s": 39, "Zr 4d": 7, "the rest": 2}, "shares_of_the_lowest_empty_state_percent": {"Zr 4d": 79, "Br 4p": 13, "Ga 4p": 4, "the rest": 4}}, "structure": {"cell": {"a": 7.474, "c": 14.992}, "sites": [["Cs", "2b", 0, 0, 0], ["Ga", "2c", "1/3", "2/3", 0.25], ["Zr", "2d", "2/3", "1/3", 0.25], ["Br", "12i", 0.0379, 0.3876, 0.6482]], "relaxed_in": "r²SCAN+rVV10", "starting_structure": "a calculated one from the Alexandria database"}, "ground_state": {"method": "r²SCAN+rVV10", "program": "our DFT code", "energy_above_hull_meV_per_atom": 92, "magnetic_order": "none"}, "notes_on_the_results": {"notes": ["Part of Ga 4p lies far down, among the s bands, which pull its lower mark down to −14.6 eV, and can pull its centre too, which comes out at −4.82 eV, so neither is given as a value.", "Part of Zr 4d lies far down, among the s bands, which pull its lower mark down to −10.2 eV, and can pull its centre too, which comes out at −3.42 eV, so neither is given as a value.", "The highest energy at which Cs 5p holds most of the states is −7.52 eV, and the next band begins 2.60 eV above that."]}, "run_times": {"this_property": ["Our DFT code, r²SCAN+rVV10 single point with density of states (18 atoms, 48 k-points, 324-point k-mesh for the density of states): 53 s on 16 vCPUs (Intel Xeon)."]}}